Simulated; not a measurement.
{"formula": "Ba4Al3Ge", "space_group": "Pmm2", "property": "electric field gradients and quadrupole couplings", "method": {"name": "r²SCAN", "program": "dft", "known_error": "In our tests on 74 crystals, none a known magnet or with a U, 83 quadrupole couplings lay typically 10% from the measured ones, but small ones can be far off, and in four salts with nearly degenerate d orbitals Fe's Mössbauer splittings were mostly 1.6 to 3 times too large."}, "notes": ["The gradients are for atoms at rest. Vzz is the tensor's principal value of largest size. A coupling is the size of eQVzz/h, for the isotope's tabulated quadrupole moment Q (Stone, IAEA, INDC(NDS)-0833, 2021). A site's number counts its element's sites in the structure's order.", "The gradients are those of the magnetic state, whose order, uneven filling of the orbitals or slight distortion can give a site a gradient or an asymmetry that the structure's symmetry forbids. Where it makes a site's atoms differ, the largest is given. An NQR line leaves out the hyperfine field of that order, which would split it."], "caution": "Some of these results are doubtful; see the notes after them.", "values": {"sites": {"Ba1": {"Vzz_1e21_V_per_m2": 4.37, "asymmetry": 0.13, "isotope": "137Ba", "quadrupole_coupling_size_MHz": 24.9, "highest_NQR_line_MHz": 12.5}, "Ba2": {"Vzz_1e21_V_per_m2": 3.9, "asymmetry": 0.32, "isotope": "137Ba", "quadrupole_coupling_size_MHz": 22.2, "highest_NQR_line_MHz": 11.3}, "Ba3": {"Vzz_1e21_V_per_m2": -0.61, "asymmetry": 0.48, "isotope": "137Ba", "quadrupole_coupling_size_MHz": 3.45, "highest_NQR_line_MHz": 1.79}, "Ba4": {"Vzz_1e21_V_per_m2": 4.28, "asymmetry": 0.13, "isotope": "137Ba", "quadrupole_coupling_size_MHz": 24.4, "highest_NQR_line_MHz": 12.2}, "Al1": {"Vzz_1e21_V_per_m2": 2.57, "asymmetry": 0.29, "Vzz_axis": "along b", "isotope": "27Al", "quadrupole_coupling_size_MHz": 9.11, "highest_NQR_line_MHz": 2.69}, "Al2": {"Vzz_1e21_V_per_m2": -0.98, "asymmetry": 0.77, "Vzz_axis": "along c", "isotope": "27Al", "quadrupole_coupling_size_MHz": 3.49, "highest_NQR_line_MHz": 0.959}, "Al3": {"Vzz_1e21_V_per_m2": 2.53, "asymmetry": 0.35, "Vzz_axis": "along b", "isotope": "27Al", "quadrupole_coupling_size_MHz": 8.95, "highest_NQR_line_MHz": 2.62}, "Ge": {"Vzz_1e21_V_per_m2": -5.44, "asymmetry": 0.92, "isotope": "73Ge", "quadrupole_coupling_size_MHz": 25.8, "highest_NQR_line_MHz": 3.99}}}, "structure": {"cell": {"a": 4.528, "b": 5.033, "c": 12.971}, "sites": [["Ba", "1a", 0, 0, 0], ["Ba", "1b", 0, 0.5, 0.4925], ["Ba", "1c", 0.5, 0, 0.2681], ["Ba", "1d", 0.5, 0.5, 0.7895], ["Al", "1a", 0, 0, 0.6967], ["Al", "1b", 0, 0.5, 0.1889], ["Al", "1c", 0.5, 0, 0.5849], ["Ge", "1d", 0.5, 0.5, 0.0736]], "relaxed_in": "r²SCAN", "starting_structure": "a calculated one from the Alexandria database"}, "ground_state": {"method": "r²SCAN", "program": "dft", "energy_above_hull_meV_per_atom": 79, "magnetic_order": "antiferromagnetic"}, "notes_on_the_results": {"notes": ["By Löwdin's projections, Al1's p orbital along the axis of Vzz holds 0.68 electrons, and the two across it 0.82 each on average; Al2's p orbital along the axis of Vzz holds 0.80 electrons, and the two across it 0.66 each on average; Al3's p orbital along the axis of Vzz holds 0.68 electrons, and the two across it 0.82 each on average. These counts move charge from anions to cations, so they compare only between sites with like neighbours, and to about 0.03 electron. In our tests an imbalance of under 0.2 electron followed the gradient poorly.", "At Ba1, Ba2, Ba3, Ba4 and Ge, a coarser mesh of k-points may change the gradient by up to a quarter, or by 0.04 × 10²¹ V/m² where it is small.", "Where the asymmetry is near 1, Vzz's sign and axis say little.", "The remaining notes are on the crystal's structure and ground state.", "Only some starts reach its moments, and DFT often gives such a metal moments that the real one lacks, so this one's may not be real."]}, "run_times": {"this_property": ["r²SCAN single point with electric field gradients, 2 runs (16 atoms, spin-polarised): 2.2 min (144 k-points) and 4.0 min (320 k-points) on 16 vCPUs (AMD EPYC).", "r²SCAN single point (16 atoms, 144 k-points, spin-polarised): 3.2 min on 16 vCPUs (AMD EPYC).", "Together these used 2.5 vCPU-hours."]}}